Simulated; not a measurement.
{"formula": "CaNiF6", "space_group": "R-3", "property": "Seebeck coefficient against doping and temperature", "of": {"carriers": "electrons"}, "method": {"name": "Boltzmann equation at a constant relaxation time, on HSE06's bands with spin–orbit coupling, as our own script fitted them to its levels and r²SCAN's", "program": "The DFT code and BoltzTraP2 26.3.1", "known_error": "In our only tests with gaps over 1 eV in r²SCAN, on three oxides and TiCoSb, whose gaps reach 2.2 eV, it fell short of all 14 measured coefficients, typically by a third."}, "notes": ["BoltzTraP2 interpolated the bands from 74 k-points that symmetry leaves distinct, and misses further points near the edges by about 2 meV.", "Each mass is that of one parabolic band with as many electrons and the same conductivity or Seebeck coefficient.", "The values without an axis are for grains of all orientations side by side.", "While one sign of carrier conducts, the coefficient depends on how the relaxation time changes with energy, and not on its length. The second set of values has scattering in proportion to the density of states, which in doped crystals missed measurements by more, nearly always falling short, and sometimes had the wrong sign.", "Doping only moves the Fermi level in the static crystal's bands, which is crude at 10²¹ per cm³. Phonon drag and polarons are left out, and whether the crystal can be so doped or so heated isn't calculated.", "The remaining notes are on the crystal's structure and ground state.", "In a compound of low-spin Fe, Co or Ni without moments, the gap in r²SCAN+U can be too wide as well as too narrow."], "caution": "Some of these results are doubtful; see the notes after them.", "structure": {"cell": {"a": 5.032, "c": 13.985}, "sites": [["Ca", "3a", 0, 0, 0], ["Ni", "3b", 0, 0, 0.5], ["F", "18f", 0.0192, 0.2958, 0.4263]], "relaxed_in": "r²SCAN+U (U = 2.4 eV on Ni)", "starting_structure": "a calculated one from the Materials Project"}, "values": {"net_doping_per_cm3": [1e+18, 1e+19, 1e+20, 1e+21], "seebeck_coefficient_microvolt_per_K": {"300 K": [-816, -618, -420, -225], "600 K": [-873, -674, -476, -277], "900 K": [-891, -692, -494, -294]}, "seebeck_coefficient_with_scattering_by_density_of_states_microvolt_per_K": {"300 K": [-751, -553, -355, -164], "600 K": [-834, -635, -437, -240], "900 K": [-866, -667, -469, -270]}, "seebeck_coefficient_by_axis_microvolt_per_K": {"a": {"300 K": [-814, -615, -417, -223], "600 K": [-871, -672, -474, -275], "900 K": [-889, -691, -492, -292]}, "c": {"300 K": [-823, -624, -426, -232], "600 K": [-878, -679, -481, -282], "900 K": [-894, -696, -497, -297]}}, "conductivity_over_relaxation_time_1e18_per_ohm_m_s": {"300 K": [0.0034, 0.034, 0.33, 3.1], "600 K": [0.0018, 0.018, 0.18, 1.7], "900 K": [0.0012, 0.012, 0.12, 1.1]}, "conductivity_over_relaxation_time_by_axis_1e18_per_ohm_m_s": {"a": {"300 K": [0.0036, 0.036, 0.35, 3.3], "600 K": [0.0019, 0.019, 0.19, 1.8], "900 K": [0.0012, 0.012, 0.12, 1.2]}, "c": {"300 K": [0.0029, 0.029, 0.29, 2.7], "600 K": [0.0016, 0.016, 0.16, 1.6], "900 K": [0.0011, 0.011, 0.11, 1.1]}}, "fermi_level_above_the_conduction_band_bottom_eV": {"300 K": [-0.19, -0.13, -0.07, -0.01], "600 K": [-0.44, -0.32, -0.21, -0.08], "900 K": [-0.71, -0.53, -0.35, -0.17]}, "conductivity_mass_in_electron_masses": {"300 K": [8.4, 8.4, 8.5, 9.1], "600 K": [16, 16, 16, 17], "900 K": [24, 24, 24, 25]}, "seebeck_mass_in_electron_masses": {"300 K": [12, 12, 12, 12], "600 K": [9.4, 9.4, 9.4, 9.1], "900 K": [7.2, 7.2, 7.2, 7.0]}, "highest_power_factor_over_relaxation_time_1e10_W_per_m_K2_s": {"300 K": 16, "600 K": 13, "900 K": 9.9}, "doping_at_that_power_factor_per_cm3": {"300 K": 1e+21, "600 K": 1e+21, "900 K": 1e+21}, "seebeck_coefficient_at_that_power_factor_microvolt_per_K": {"300 K": -225, "600 K": -277, "900 K": -294}, "gap_of_these_bands_eV": 4.42}, "ground_state": {"method": "r²SCAN+U", "program": "dft", "energy_above_hull_meV_per_atom": 0, "magnetic_order": "none"}, "notes_on_the_results": {"notes": ["The electrons are so heavy that they may hop rather than move in bands, which the calculation assumes.", "The bands are r²SCAN's, corrected by a fit to HSE06's own levels at 69 k-points. Near the edges the fit misses a point that is left out of it by about 17 meV, on average.", "The bands have a gap of 4.42 eV, against a gap of 2.38 eV in r²SCAN with spin–orbit coupling.", "Within 0.3 eV of their bottom, the conduction bands have minima at the zone-boundary point k = (0, 0.5, 1) (3 valleys), at Γ (one valley, 0.07 eV higher) and at a point near k = (0.17, 0.36, 1.27) (6 valleys, 0.10 eV higher). Here k is in the reciprocal axes of the conventional cell. Near the valence band's top the fit misses one of HSE06's own levels by 79 meV. Valleys with a barrier of under 15 meV between them count as one.", "The highest power factor is sought among the dopings of 10¹⁷ to 10²¹ per cm³ that give the coefficient the carriers' own sign, and leave the Fermi level within 0.5 eV of the gap. At 300, 600 and 900 K it is still rising at one of those limits."]}, "run_times": {"this_property": ["r²SCAN single point, 2 runs (8 atoms): 5 s (98 k-points) and 10 s (432 k-points) on 4 vCPUs (AMD EPYC).", "r²SCAN single point with band energies, 2 runs (8 atoms, 98 k-points): 6 s (bands at 29 k-points) and 11 s (bands at 91 k-points) on 4 vCPUs (AMD EPYC).", "r²SCAN+SOC single point with band energies, 2 runs (8 atoms, 98 k-points): 6 s (bands at 36 k-points) and 11 s (bands at 74 k-points) on 16 vCPUs (AMD EPYC).", "r²SCAN+SOC single point with band energies, 2 runs (8 atoms, 98 k-points): 14 s (bands at 8 k-points) and 15 s (bands at 14 k-points) on 4 vCPUs (AMD EPYC).", "Gaussian-process model of a hybrid's correction to the bands, 4 runs: 1 to 2 s each on 4 vCPUs (AMD EPYC), summing to 7 s.", "HSE06+SOC single point with band energies, 3 runs (8 atoms, 4×4×4 k-mesh, light settings): from 45 s (bands at 17 k-points) to 55 s (bands at 21 k-points) on 16 vCPUs (AMD EPYC), summing to 2.5 min.", "BoltzTraP2, band interpolation and Boltzmann transport (8 atoms, 14 bands, 74 irreducible k-points): 10 s on 4 vCPUs (AMD EPYC).", "BoltzTraP2, band interpolation and search for valleys (8 atoms, 14 bands, 74 irreducible k-points): 3 s on 4 vCPUs (AMD EPYC).", "Together these used 50 vCPU-minutes."]}}